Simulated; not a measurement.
{"formula": "Gd2NBr3", "space_group": "P-1", "property": "effective masses", "method": {"name": "r²SCAN+rVV10 without spin–orbit coupling or phonons, as the bare bands' conductivity masses, averaged over each edge's carriers at 300 K", "program": "The DFT code and BoltzTraP2 26.3.1", "known_error": "We have no test on magnets or on bands as narrow as its electrons', whose masses depend strongly on the functional, and whose real carriers often hop as small polarons."}, "notes": ["A carrier's mass is the harmonic mean over directions.", "The distance to the next band is the least at one k-point, among the states within 0.1 eV of the edge.", "A density-of-states mass is that of one band with both spins which would hold as many carriers.", "Spin–orbit coupling on its heavy atoms can change the masses markedly.", "The moments are held in their order, which a real crystal may have lost at 300 K. Another order, even of nearly the same energy, can halve or double a heavy mass.", "Values are capped at 50 mₑ. A heavier mass is only rough, and the interpolation's noise can make it far too light.", "Coordinates of k are in the reciprocal axes of the conventional cell.", "The remaining notes are on the crystal's structure and ground state.", "The gap of a halide in r²SCAN+rVV10 is typically 25 to 35% too narrow, by our tests.", "r²SCAN+rVV10 can choose the wrong magnetic order, or give one to a crystal that really has none."], "caution": "Some of these results are doubtful; see the notes after them.", "structure": {"cell": {"a": 8.231, "b": 8.338, "c": 10.264, "alpha": 107.25, "beta": 103.84, "gamma": 99.24}, "sites": [["Gd", "2i", 0.0725, 0.4182, 0.3566], ["Gd", "2i", 0.2002, 0.2571, 0.6742], ["Gd", "2i", 0.3443, 0.5789, 0.0596], ["Gd", "2i", 0.4073, 0.6601, 0.7291], ["N", "2i", 0.1529, 0.4773, 0.5934], ["N", "2i", 0.4023, 0.4721, 0.8521], ["Br", "2i", 0.035, 0.6394, 0.1731], ["Br", "2i", 0.0731, 0.0698, 0.3629], ["Br", "2i", 0.2237, 0.8167, 0.9113], ["Br", "2i", 0.2255, 0.2558, 0.1122], ["Br", "2i", 0.4291, 0.656, 0.4364], ["Br", "2i", 0.4546, 0.0547, 0.7418]], "relaxed_in": "r²SCAN+rVV10", "starting_structure": "a measured one from the Crystallography Open Database"}, "values": {"electron_mass_mₑ": 8.1, "electron_masses_by_direction_mₑ": {"at 13° from the normal to the bc plane": 4.5, "at 7° from c": 10, "at 7° from the normal to the ac plane": 20}, "electron_density_of_states_mass_mₑ": 5.5, "effective_density_of_conduction_states_at_300_K_per_cm3": 3.3e+20, "conduction_bottom_at": "near k = (0.46, 0.2, −0.43)", "distance_to_the_next_conduction_band_of_its_spin_eV": 0.0, "distance_to_the_conduction_bottom_of_the_other_spin_eV": 0.03, "hole_mass_mₑ": 2.8, "hole_masses_by_direction_mₑ": {"along [101]": 1.0, "at 7° from the normal to the ac plane": 24, "at 15° from [10−1]": "over 50"}, "hole_density_of_states_mass_mₑ": 4.4, "effective_density_of_valence_states_at_300_K_per_cm3": 2.3e+20, "valence_top_at": "zone-boundary point k = (0, 0.5, 0)", "distance_to_the_next_valence_band_of_its_spin_eV": 0.17, "distance_to_the_valence_top_of_the_other_spin_eV": 0.07}, "ground_state": {"method": "r²SCAN+rVV10", "program": "dft", "energy_above_hull_meV_per_atom": 0, "magnetic_order": "ferrimagnetic", "kind_of_order_is_decided_in_this_method": false}, "notes_on_the_results": {"notes": ["Holes, whose edge lies at the zone-boundary point k = (0, 0.5, 0): 1.01 mₑ along [101], 24.4 at 7° from the normal to the ac plane and 58 at 15° from [10−1], with a harmonic mean of 2.85. Their density-of-states mass, that of one band with both spins which would hold as many carriers as all their valleys do, is 4.42 mₑ. At the edge's own wavevector, the next band of its spin lies 0.27 eV lower. Among the states within 0.1 eV of the edge, that vertical distance falls to about 0.17 eV. The other spin's edge lies about 0.07 eV lower.", "HSE06 puts the conduction bottom at zone-boundary point k = (0.5, 0.5, −0.5), so the electrons' masses may differ from these.", "HSE06 puts the valence top at zone-boundary point k = (0.5, 0.5, −0.5), so the holes' masses may differ from these.", "The remaining notes are on the crystal's structure and ground state.", "The magnetic order is undecided, since the lowest states are too close to rank with confidence. Its opposed Gd moments are equal, as in an antiferromagnet, and it counts as ferrimagnetic only because no symmetry relates their sites."]}, "run_times": {"this_property": ["r²SCAN+rVV10 single point with band energies, 10 runs (24 atoms, 80 k-points, spin-polarised): from 61 s (bands at 2 k-points) to 2.3 min (bands at 160 k-points) on 16 vCPUs (AMD EPYC), summing to 19 min.", "BoltzTraP2, band interpolation and Boltzmann transport (24 atoms, 62 bands, 572 irreducible k-points): 22 s on 4 vCPUs (AMD EPYC).", "Together these used 5.1 vCPU-hours."]}}